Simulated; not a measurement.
{"molecule": "MoCl4(OtBu)", "what": "The cross section and rate for the ionisation of (tert-butoxo)tetrachloromolybdenum by electrons, with its polarisability, in the gas", "formula": "C4H9Cl4MoO", "ligands": {"OtBu": "tert-butoxo"}, "about": "Each species is calculated as one molecule in vacuum, in its lowest form found. Molecules are chosen to fill series, and some have never been made.", "series": ["The ions of MCl4(OtBu), in the gas", "The ions of MoCl4X, in the gas"], "method": {"structure": "The lowest form found of the neutral, a doublet, from starts that the learned potential OrbMol-v2 proposed. It was relaxed in ωB97X-D3(BJ), in PySCF.", "cross_section": "The binary-encounter-Bethe (BEB) model of Kim and Rudd (Phys. Rev. A 50, 3954), a formula with no fitted constant, on the binding and kinetic energies of Hartree–Fock orbitals from PySCF 2.15.1. Those are in def2-TZVP. The level with the largest share (71%) of the orbital that ωB97X-D3(BJ)'s ion lacks is moved to ωB97M-V's vertical ionisation energy, as is any that lies above that, and the others keep Hartree–Fock's energies, which are often too deep. The rates depend strongly on those levels, so they're rougher than the peak. It's the total over all the ions that a collision gives, but leaves out excitation followed by autoionisation. Orbitals of like energies are listed together. Atoms beyond Ne have that basis uncontracted, and SBKJC core potentials, after Huo and Kim (Chem. Phys. Lett. 319, 576). Ionisation from those cores is left out.", "on_G₀W₀'s_levels": "The same sum, on ωB97X-D3(BJ)'s orbitals in that basis, with their binding energies from PySCF's G₀W₀ (density-fitted, by analytic continuation), and with no level moved. Each estimates a band of the photoelectron spectrum, without spin–orbit coupling, though beyond about 20 eV a real band often breaks up into satellites. Levels that DFT puts deeper than 40 eV only keep DFT's energies, and are marked so. A level's make-up is Löwdin's, in the free atoms' orbitals. Each spin has levels of its own, which only roughly stand for the ion's multiplets.", "dipole_and_polarisability": "ωB97M-V without its VV10 term, in PySCF, with all electrons in x2c-TZVPPall and diffuse functions. The polarisability is the electronic part alone, from the dipole in small static fields."}, "checks_against_measurements": ["On 1 measured peak cross section of a transition metal's compound, BEB on Hartree–Fock's levels is off by 0.30 Å² (2.0%), but that is too few to judge. BEB on G₀W₀'s levels is off by 9.7%.", "The rates, and the cross sections away from the peak, aren't checked.", "On 23 measured first photoelectron bands of transition metals' compounds (mostly closed shells), G₀W₀ is off by a mean of 0.25 eV (2.6%) and at most 0.7 eV, which passes the limit of 5% that was set beforehand. Their deeper levels aren't checked.", "On 16 measured polarisabilities (of hydrides, halides, three metallocenes and OsO4), ωB97M-V is off by a mean of 0.31 Å³ (3.6%), which passes the limit of 6% that was set beforehand, as do its trends. It had no case like this one, so this counts as unchecked."], "doubts": ["Some of these results are doubtful; see the notes after them."], "vertical_ionisation_energy_eV": {"ωB97M-V": 8.93, "PBE0-D3(BJ)": 8.58, "r²SCAN-D4": 8.19, "B2GP-PLYP-D3(BJ)": 8.25}, "Hartree–Fock_orbitals_[binding_eV,kinetic_eV,electrons]": [[11.1, 26.6, 1], [11.4, 27.8, 1], [11.8, 39.9, 1, "moved to the ionisation energy"], [11.9, 25.2, 4], [12.0, 29.3, 1], [12.3, 27.1, 3], [12.7, 27.0, 2], [13.5, 22.8, 2], [13.8, 32.3, 4], [14.4, 30.6, 4], [14.5, 21.6, 1], [15.1, 25.6, 1], [15.2, 28.9, 5], [15.5, 31.2, 4], [15.9, 35.5, 2], [16.8, 34.0, 4], [17.1, 39.6, 1], [18.7, 40.2, 4], [19.2, 39.0, 2], [22.6, 47.2, 2], [26.7, 35.2, 4], [29.0, 16.1, 6], [29.8, 14.7, 2], [30.4, 42.4, 2], [38.2, 73.0, 2], [54.0, 50.8, 2], [56.6, 50.5, 4], [87.3, 33.3, 2], [307.0, 435.9, 8], [562.3, 794.4, 2]], "BEB_cross_section_Å²": {"10 eV": 0.081, "12 eV": 0.34, "15 eV": 2.49, "20 eV": 8.46, "30 eV": 17.3, "50 eV": 24.9, "70 eV": 26.7, "100 eV": 26.2, "200 eV": 20.9, "500 eV": 12.3, "1000 eV": 7.47}, "its_peak": {"eV": 76, "Å²": 26.8}, "BEB_rate_coefficient_for_Maxwellian_electrons_m³_per_s": {"kT = 2 eV": {"value": 4e-16, "with_the_methods'_highest_and_lowest_ionisation_energies": [4e-16, 4.6e-16]}, "kT = 3 eV": {"value": 3.8e-15, "with_the_methods'_highest_and_lowest_ionisation_energies": [3.8e-15, 4.1e-15]}, "kT = 5 eV": {"value": 2.9e-14, "with_the_methods'_highest_and_lowest_ionisation_energies": [2.9e-14, 3e-14]}, "kT = 10 eV": {"value": 1.7e-13, "with_the_methods'_highest_and_lowest_ionisation_energies": [1.7e-13, 1.7e-13]}}, "on_G₀W₀'s_levels": {"G₀W₀_levels_[binding_eV,kinetic_eV,electrons,make-up]": [[9.0, 48.4, 1, "51% Cl 3p, 47% Mo 4d"], [10.1, 26.9, 1, "100% Cl 3p"], [10.3, 27.3, 1, "99% Cl 3p"], [10.9, 26.2, 5, "96% Cl 3p"], [11.1, 26.3, 1, "96% Cl 3p"], [11.2, 29.2, 2, "88% Cl 3p"], [11.5, 28.8, 2, "84% Cl 3p"], [12.2, 24.4, 2, "88% Cl 3p"], [12.5, 32.8, 4, "58% Cl 3p, 20% C 2p"], [13.2, 23.5, 1, "68% Cl 3p, 20% Mo 4d"], [13.3, 31.9, 4, "46% C 2p, 27% Cl 3p"], [13.7, 26.8, 2, "68% Cl 3p"], [13.7, 32.0, 2, "57% Cl 3p, 32% Mo 4d"], [13.9, 31.1, 1, "46% Mo 4d, 46% Cl 3p"], [14.2, 29.3, 2, "55% C 2p, 39% H 1s"], [14.3, 32.0, 4, "38% C 2p, 25% H 1s"], [14.8, 36.9, 2, "44% C 2p, 29% H 1s"], [15.3, 34.9, 4, "44% C 2p, 22% H 1s"], [16.7, 38.3, 4, "42% C 2p, 30% O 2p"], [17.5, 37.6, 2, "51% C 2p"], [20.0, 49.4, 2, "34% O 2p"], [23.6, 36.0, 4, "47% C 2s, 30% H 1s"], [24.2, 16.2, 6, "93% Cl 3s"], [24.9, 14.8, 2, "82% Cl 3s"], [26.3, 44.5, 2, "54% C 2s"], [31.9, 72.7, 2, "64% O 2s"], [48.2, 50.4, 2, "98% Mo 4p", "DFT's"], [49.5, 50.2, 4, "97% Mo 4p", "DFT's"], [76.3, 33.4, 2, "97% Mo 4s", "DFT's"], [281.0, 435.5, 8, "99% C 1s", "DFT's"], [525.8, 793.7, 2, "100% O 1s", "DFT's"]], "BEB_cross_section_Å²": {"10 eV": 0.0647, "12 eV": 0.969, "15 eV": 4.52, "20 eV": 11.9, "30 eV": 22.1, "50 eV": 30.1, "70 eV": 31.7, "100 eV": 30.6, "200 eV": 24.0, "500 eV": 14.0, "1000 eV": 8.44}, "its_peak": {"eV": 72, "Å²": 31.7}, "BEB_rate_coefficient_for_Maxwellian_electrons_m³_per_s": {"kT = 2 eV": 6.8e-16, "kT = 3 eV": 6.1e-15, "kT = 5 eV": 4.2e-14, "kT = 10 eV": 2.2e-13}, "agreement": "Its first level, at 9.00 eV, is 1% above ωB97M-V's vertical ionisation energy. Its peak is 18% above that on Hartree–Fock's levels, and its rate at kT = 3 eV is 58% above theirs."}, "in_ωB97M-V": {"dipole_moment_D": 6.42, "mean_polarisability_Å³": 23.7}, "atoms_in_ωB97X-D3(BJ)_Å": "Mo 0.000 0.000 0.000; Cl 1.962 -0.368 -1.077; Cl -0.993 1.579 1.298; Cl 1.106 -0.613 1.917; Cl -0.548 1.367 -1.762; C -3.430 -0.916 -0.505; C -2.423 -1.918 0.038; C -2.437 -3.241 -0.713; C -2.500 -2.088 1.548; O -1.081 -1.339 -0.235; H -3.271 -0.747 -1.580; H -3.346 0.047 0.021; H -4.446 -1.310 -0.355; H -1.642 -3.906 -0.345; H -3.408 -3.734 -0.554; H -2.299 -3.078 -1.791; H -3.467 -2.541 1.811; H -1.693 -2.742 1.908; H -2.418 -1.115 2.055", "notes_on_the_results": {"doubts": ["ωB97M-V lies 0.34 eV outside the other functionals' range for the vertical ionisation energy, so the main value is unsure. In smaller compounds of transition metals where it did so, CCSD(T) usually lay towards the others."]}, "run_times": ["ωB97X-D3(BJ) relaxations of a neutral species, with its vibrations, and its single points in four functionals and with spin–orbit coupling, and its ions at that structure, its Hartree–Fock orbitals and its dipole in small fields, in PySCF (19 atoms): 3,975 s on 16 vCPUs (Intel Xeon).", "ωB97X-D3(BJ) single points of a neutral and its cation, with the neutral's Hartree–Fock orbitals and G0W0 levels, in PySCF (19 atoms): 813 s on 16 vCPUs (Intel Xeon)."]}